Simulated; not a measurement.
{"step": "Ni(Me-amd)* → Ni(CH3NC(CH3)NCH2)* + H*", "abbreviations": {"Me-amd": "N,N'-dimethylacetamidinate, C4H9N2"}, "face": "NiAl(110)", "about": "Part of a network of reactions for the thermal atomic layer deposition of NiAl on itself. The slab was cut from the crystal at rev-vdW-DF2's lattice (a = 2.881 Å), and is 6.2 Å thick, with its lowest 50% of atoms held and Al and Ni outermost. In rev-vdW-DF2 it had the lowest surface energy of 8 endings of 5 low-index faces that aren't polar, each in its smallest cell, at chemical potentials midway between those of the film's equilibria with its two neighbouring solids. In rev-vdW-DF2's tests of this slab with Cl, CO and an adatom, a finer k-mesh than the energies' moved an energy of adsorption by up to 0.02 eV (1.2%), a wider cell (where the site was the same) by 0.01 eV (1.1%), and more held layers by 0.04 eV (2.9%), where the percentages are of those energies' mean size.", "method": "Plane-wave PAW DFT in our DFT code. rev-vdW-DF2 made the structures and vibrations, from starts that learned potentials proposed, and r²SCAN+rVV10, optB88-vdW and RPBE are single points on those structures. optB88-vdW is close kin to rev-vdW-DF2, so their agreement shows little, and RPBE has no dispersion, so it binds large fragments too weakly. A star marks what is adsorbed. Each fragment is alone in its cell on a clean face, where a film that grows is crowded and rough. Energies are electronic, with no zero-point energy unless they say so. The slab is Al32Ni32, with its lowest 32 atoms held, in a cell of 0.94 nm² by 25 Å, with a dipole correction. Its k-mesh is 2×2 shifted for structures and 3×3 for energies, which are extrapolated from a Gaussian smearing of 0.2 eV. Each energy had a search for lower electronic states. rev-vdW-DF2's also tested for a magnet, and the other methods have spin only where it found one. Wavenumbers are with the slab held still, so by the reduced mass the stretch of a bond to one of its atoms is too low, by up to about half where that atom is much the lighter. Reactants and products are each at their lowest found, and apart, from runs that aren't among those timed here. Atoms count as bonded within 1.22 times the sum of their covalent radii plus 0.1 Å, and hollows of different stacking aren't told apart.", "search": "The learned potential PET-MAD began 18 scans and 40 guesses with the bonds half made, and refined the lowest, which it also tried at 24 other places. Another learned potential climbed from 32 copies of the lowest tops. DFT tried 3 of the lowest paths, and a lower one may exist. Moves between sites and conformers are taken to be faster than the step. One calculator jumped between all these structures, which is the likely cause of any warning on its trajectory's energy.", "known_errors": ["Against 15 barriers of small molecules on Ru, Rh, Ir and NiAl, derived from measurements (three are those of functionals that match molecular beams, one of them RPBE), the mean absolute error was 0.41 eV (46% of the mean size) in rev-vdW-DF2, 0.50 (55%) in r²SCAN+rVV10, 0.35 (39%) in optB88-vdW and 0.16 (18%) in RPBE. On average rev-vdW-DF2 put the 7 from the gas 0.56 eV (77%) too low, the 5 splittings on the surface 0.29 eV (31%) too low and the 3 recombinations 0.28 eV (22%) too high. In rev-vdW-DF2, 29 differences between them of over 0.2 eV (0.87 on average) were 58% off, and 86% had the right sign. So rev-vdW-DF2 missed our pass mark (0.2 eV and 25%, with differences under 50% off and 85% right in sign). RPBE met it. Trends between faces are barely tested. No measured case had a halogen, a precursor or a large ligand, or was on Mo or a silicide.", "In all 26 whole reactions that were checked against tabulated enthalpies (of metal halides, carbonyls and RuO₄), all four methods put the way from the gaseous precursor to the film too far uphill, by a mean 1.6 to 1.9 eV a molecule (47% to 57% of the mean size). Their spread doesn't show this error, and how it's shared among the steps is unknown.", "A random 162 steps were searched again on PET-MAD alone, about three times as hard and from another seed. In rev-vdW-DF2 its top was over 0.1 eV lower (about 14% of a typical barrier) in 24, and that much higher in 11. Only 10 of the lower ones were converged saddles that lead to the products, and those were at most 0.5 eV lower.", "As a test of the program alone, VASP made r²SCAN+rVV10 single points on the same structures for 1099 steps of smaller fragments without spin. Its barriers differed from our DFT code's by a mean 0.004 eV (0.6% of their mean size), and by at most 0.03."], "outcome": "The top is a saddle that was converged on DFT's forces, with a negative curvature along its mode. DFT relaxations from its two sides gave the structures before and after it. Those could stop at 0.05 eV/Å, so either may be a shelf and no true minimum.", "top_above_the_reactants_eV": {"rev-vdW-DF2": 1.12, "r²SCAN+rVV10": 1.04, "optB88-vdW": 1.24, "RPBE": 1.34, "range": "0.30 eV, 25% of their mean size (0.20 eV without RPBE)"}, "reaction_energy_eV": {"rev-vdW-DF2": 0.41, "r²SCAN+rVV10": 0.25, "optB88-vdW": 0.52, "RPBE": 0.66, "range": "0.41 eV, 89% of their mean size (0.27 eV without RPBE)", "signs": "agree"}, "rates": {"about": "By transition-state theory, at kT/h over the highest in free energy of the top and the two sides, with no tunnelling, diffusion or count of equivalent paths. Where two fragments meet, a constant is per site, and is to be multiplied by both coverages. The adsorbate's atoms vibrate harmonically on a rigid slab, with imaginary modes and those under 50 cm⁻¹ raised to that, which understates the entropy of what is loosely bound.", "°C": [200, 300, 400], "forward": {"rev-vdW-DF2_zero_point_change_to_the_top_eV": -0.18, "rev-vdW-DF2_prefactor_over_the_top_at_300_°C_per_s": "2.9e+12", "log10_rate_constant_per_s": {"rev-vdW-DF2": [2.3, 4.2, 5.4], "r²SCAN+rVV10": [3.2, 4.9, 6.1], "optB88-vdW": [1.0, 3.1, 4.5], "RPBE": [0.0, 2.2, 3.8], "range": [3.2, 2.7, 2.3], "range_without_RPBE": [2.2, 1.8, 1.6]}}, "backward": {"rev-vdW-DF2_zero_point_change_to_the_top_eV": -0.01, "rev-vdW-DF2_prefactor_over_the_top_at_300_°C_per_s": "7.1e+12", "log10_rate_constant_per_s": {"rev-vdW-DF2": [5.3, 6.6, 7.6], "r²SCAN+rVV10": [4.5, 6.0, 7.0], "optB88-vdW": [5.1, 6.5, 7.5], "RPBE": [5.6, 6.9, 7.8], "range": [1.1, 0.9, 0.8], "range_without_RPBE": [0.8, 0.6, 0.6]}}}, "in_rev-vdW-DF2": {"apart": {"Ni(Me-amd)*": "Ni to 2 Al and 2 Ni; N to 1 Al", "Ni(CH3NC(CH3)NCH2)*": "Ni to 2 Al and 2 Ni; C to 1 Ni; N to 1 Al", "H*": "H to 1 Al and 2 Ni"}, "along_the_path": {"before": {"eV_against_the_top_on_the_structures_mesh": -1.12, "parting_C2–H3_Å": 1.1, "bonded": "Ni to 2 Al and 2 Ni; N to 1 Al"}, "top": {"eV_against_the_top_on_the_structures_mesh": 0.0, "parting_C2–H3_Å": 1.58, "bonded": "Ni to 2 Al and 2 Ni; C to 1 Ni; H to 1 Ni; N to 1 Al"}, "after": {"eV_against_the_top_on_the_structures_mesh": -0.56, "parting_C2–H3_Å": 2.55, "bonded": "Ni to 2 Al and 2 Ni; C to 1 Al and 1 Ni; H to 1 Al and 2 Ni; N to 1 Al"}}, "at_the_top": {"bonds_to_the_slab_Å": {"Ni1–Ni(s)": [2.26, 2.48], "Ni1–Al(s)": [2.34, 2.76], "C2–Ni(s)": [2.21], "H3–Ni(s)": [1.55], "N6–Al(s)": [1.92]}, "own_bonds_Å": {"C2–N6": 1.45, "N6–C7": 1.35, "C7–C8": 1.51, "Ni1–N12": 1.87, "C7–N12": 1.33, "N12–C13": 1.47}, "bader_charge_e": -1.26, "bader_charges_e": {"Ni1": -0.24, "C2": 0.16, "N6": -1.36, "C7": 1.03, "C8": 0.01, "N12": -1.1, "C13": 0.33}, "work_function_eV": {"clean": 4.89, "with_it": 3.48}, "d_band_centre_of_the_bonded_atoms_when_clean_eV": -1.53, "largest_move_of_a_slab_atom_Å": 0.2, "wavenumbers_cm-1": "956i 34 81 89 104 134 151 170 178 198 221 249 276 322 383 450 521 552 581 673 723 851 972 1002 1010 1048 1069 1118 1130 1144 1347 1372 1382 1411 1417 1436 1440 1451 1490 1645 2894 2921 2944 2957 2966 2970 3018 3053", "structure_Å": "Ni1 0.00 0.00 1.53; C2 -0.56 4.69 2.08; H3 -1.69 4.66 0.97; H4 0.25 5.38 2.34; H5 -1.40 4.87 2.78; N6 -0.17 3.29 2.01; C7 -0.20 2.49 3.09; C8 -0.38 3.12 4.45; H9 0.21 2.60 5.21; H10 -0.07 4.17 4.44; H11 -1.43 3.08 4.77; N12 -0.09 1.17 2.99; C13 -0.11 0.35 4.20; H14 0.77 0.53 4.84; H15 -1.02 0.52 4.80; H16 -0.10 -0.71 3.91; Al(s) 1.72 -1.58 0.06; Al(s) -1.61 0.70 -0.01; Ni(s) -0.78 -1.69 -0.12; Ni(s) 1.10 0.79 -0.28; Ni(s) -0.75 5.43 0.02; Al(s) 0.18 2.96 0.15"}}, "run_times": ["a search for a fragment's poses with the learned potential PET-MAD (80 atoms): 884 s on 16 vCPUs (AMD EPYC).", "a search for a step's saddles with the learned potential PET-MAD (80 atoms): 1,167 s on 16 vCPUs (AMD EPYC).", "rev-vdW-DF2 search for a saddle and its ends in our DFT code, with the learned potential PET-MAD choosing the steps, 2 runs (80 atoms): 595 to 658 s each on 16 vCPUs (AMD EPYC).", "rev-vdW-DF2 relaxation of a slab in our DFT code (64 atoms): 23 s on 16 vCPUs (AMD EPYC).", "rev-vdW-DF2 single point on a slab in our DFT code, with a search for lower electronic states, 3 runs (64 to 80 atoms): 12 to 296 s each on 16 vCPUs (AMD EPYC).", "r²SCAN+rVV10 single point on a slab in our DFT code, with a search for lower electronic states, 2 runs (64 to 80 atoms): 68 to 153 s each on 16 vCPUs (AMD EPYC).", "optB88-vdW single point on a slab in our DFT code, with a search for lower electronic states, 2 runs (64 to 80 atoms): 25 to 59 s each on 16 vCPUs (AMD EPYC).", "RPBE single point on a slab in our DFT code, with a search for lower electronic states, 2 runs (64 to 80 atoms): 17 to 39 s each on 16 vCPUs (AMD EPYC).", "searches for saddles and their ends with a learned potential, and not DFT (80 atoms): 32 s on one shared H100.", "rev-vdW-DF2 force constants of an adsorbate by finite differences in our DFT code, 3 runs (80 atoms): 529 to 634 s each on 16 vCPUs (AMD EPYC)."]}